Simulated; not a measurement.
{"fragment": "COH", "formula": "CHO", "covered_by": "O*, 6 in the cell, or 6.0 a nm²", "face": "Rh(111)", "about": "Part of a network of reactions for the thermal atomic layer deposition of Rh on itself. The slab was cut from the crystal at rev-vdW-DF2's lattice (a = 3.811 Å), and is 6.6 Å thick, with its lowest 50% of atoms held. In rev-vdW-DF2's tests of this slab with Cl, CO and an adatom, a finer k-mesh than the energies' moved an energy of adsorption by up to 0.01 eV (0.6%), a wider cell (where the site was the same) by 0.04 eV (2.1%), and more held layers by 0.06 eV (3.0%), where the percentages are of those energies' mean size. The clean slab has no moment in rev-vdW-DF2, but r²SCAN+rVV10 has a magnetic state that is 3 meV an atom lower, which isn't used.", "method": "Plane-wave PAW DFT in our DFT code. rev-vdW-DF2 made the structures and vibrations, from starts that learned potentials proposed, and r²SCAN+rVV10, optB88-vdW and RPBE are single points on those structures. optB88-vdW is close kin to rev-vdW-DF2, so their agreement shows little. RPBE has no dispersion, so it binds large fragments too weakly, to the slab and to each other. A star marks what is adsorbed. Energies are electronic, with no zero-point energy unless they say so. PET-MAD ran with D3 dispersion. The slab is Rh64, with its lowest 32 atoms held, in a cell of 1.01 nm² by 22.5 Å, with a dipole correction. Its k-mesh is 2×2 shifted for structures and 3×3 shifted for energies, which are extrapolated from a Gaussian smearing of 0.2 eV. Each energy had a search for lower electronic states. rev-vdW-DF2's also tested for a magnet, and the other methods have spin only where it found one. In a bond or a structure the slab's atoms are marked (s) and the layer's (l), and z is from the slab's highest atom under the layer alone. Atoms count as bonded within 1.22 times the sum of their covalent radii plus 0.1 Å, and hollows of different stacking aren't told apart. Wavenumbers are with the slab held still, so by the reduced mass the stretch of a bond to one of its atoms is too low, by up to about half where that atom is much the lighter. The layer is held still too, so the stretch of a heavy atom's bond to one of its light atoms can be several times too low. The layer's copies are spectators, and whatever the equation names is added to them. Every structure has that same count, which stay whole on the slab but are arranged anew, and its energy is taken against the layer alone, as its own search arranged it, which needn't be the lowest way. What is added can squeeze the spectators into the rest of a small cell, which can cost more than on a wide face at this coverage. Only a metal atom that is added, bare or in a complex, may bond to spectators, and not if one of its ligands is their like. Any other bond to one counts as another species, and so as another step. Whether such a layer would form, or last at a process's temperature, isn't tested here.", "the_layer_alone_in_rev-vdW-DF2": {"copies_by_their_bonds": {"O to 3 Rh": 6}}, "known_errors": ["Against 9 binding energies of H, O and small molecules on Ru, Rh and Ir, derived from measurements, the mean absolute error was 0.33 eV (29% of the mean size) in rev-vdW-DF2, 0.49 (43%) in r²SCAN+rVV10, 0.33 (29%) in optB88-vdW and 0.29 (25%) in RPBE. In rev-vdW-DF2, all of them were too strong. RPBE's error is mostly that of NH₃ and two alkanes, which it binds too weakly or not at all. In rev-vdW-DF2, 7 differences between them of over 0.2 eV (0.61 on average) were 25% off, and 100% had the right sign. So rev-vdW-DF2 missed our pass mark (0.2 eV and 25%, with differences under 50% off and 85% right in sign). Trends between faces are barely tested. No measured case had a halogen, a precursor or a large ligand, or was on Mo or a compound.", "That check is of clean faces. Among spectators only two values were checked, water's binding among O on Ru and CO's barrier to burning among O on Rh (with 0.44 of a layer, against the measured 0.5), and the mean absolute error was 0.18 eV (20% of the mean size) in rev-vdW-DF2, 0.33 (37%) in r²SCAN+rVV10, 0.18 (21%) in optB88-vdW and 0.27 (30%) in RPBE. These are too few for a pass.", "A lower arrangement may exist. A fragment that is no step's reactant has seldom had such a start.", "Of 161 random states and tops on covered faces, a search twice as long from another seed found one lower by over 0.1 eV for 29 (18%), by 1.12 eV at most, and only a higher one for 25. It found one for 1 of the 2 that had none.", "In 14 random cases with no spin in the narrower cells, VASP's r²SCAN+rVV10 gave the saddles' heights over their two ends within 0.008 eV of this program's on average (1.0% of their mean size), and 0.04 eV at worst."], "search": "The learned potential PET-MAD relaxed 56 starts, and then 48 changes to the lowest. Some were set aside, as it bonded to a spectator (2 starts). Another learned potential relaxed the lowest again. DFT relaxed 5 of the proposed structures.", "reaction": "CH4(g) + H2O(g) → COH* + 2.5 H2(g)", "its_energy_eV": {"covered": {"rev-vdW-DF2": 1.01, "r²SCAN+rVV10": 1.02, "optB88-vdW": 1.05, "RPBE": 1.7, "range": "0.69 eV, 58% of their mean size (0.04 eV without RPBE)", "signs": "agree"}, "clean": {"rev-vdW-DF2": 0.84, "r²SCAN+rVV10": 0.9, "optB88-vdW": 0.89, "RPBE": 1.49}}, "rise_from_the_clean_face_eV": {"rev-vdW-DF2": 0.17, "r²SCAN+rVV10": 0.12, "optB88-vdW": 0.16, "RPBE": 0.21, "range": "0.09 eV, 55% of their mean size (0.05 eV without RPBE)", "signs": "agree"}, "in_rev-vdW-DF2": {"bonded": "C to 3 Rh", "bonded_on_the_clean_face": "C to 3 Rh", "bonds_to_the_slab_Å": {"C1–Rh(s)": [1.97, 1.99, 2.02]}, "own_bonds_Å": {"C1–O2": 1.32, "O2–H3": 0.98}, "bader_charge_e": -0.08, "bader_charges_e": {"C1": 0.39, "O2": -1.08, "H3": 0.61}, "work_function_eV": {"the_layer_alone": 6.18, "with_it": 5.74}, "wavenumbers_cm-1": "128 156 177 396 473 487 1104 1295 3530", "to_the_nearest_spectators_Å": ["C1–O(l) 3.08", "C1–O(l) 3.16", "C1–O(l) 3.97"], "structure_Å": "C1 0.00 0.00 1.17; O2 0.03 0.05 2.48; H3 0.78 -0.47 2.84; Rh(s) -1.37 -0.83 -0.06; Rh(s) 1.29 -0.84 -0.09; Rh(s) -0.04 1.50 -0.12; O(l) 2.59 -1.67 1.19; O(l) -2.69 -1.67 1.19; O(l) 2.54 3.05 1.15"}, "run_times": ["a search for a fragment's layers with the learned potential PET-MAD (84 atoms): 712 s on 16 vCPUs (AMD EPYC).", "anneals by molecular dynamics, and relaxations with a learned potential, and not DFT (70 atoms): 103 s on one shared H100.", "relaxations with a learned potential, and not DFT, 2 runs (70 to 73 atoms): 1 s each on one shared H100.", "rev-vdW-DF2 relaxation of a slab in our DFT code, 9 runs (70 to 73 atoms): 34 to 126 s each on 16 vCPUs (AMD EPYC).", "rev-vdW-DF2 single point on a slab in our DFT code, with a search for lower electronic states, 3 runs (70 to 73 atoms): 15 to 295 s each on 16 vCPUs (AMD EPYC).", "a search for a fragment's poses with the learned potential PET-MAD (67 atoms): 101 s on 16 vCPUs (AMD EPYC).", "a search for a fragment's poses among spectators with the learned potential PET-MAD (73 atoms): 222 s on 16 vCPUs (AMD EPYC).", "r²SCAN+rVV10 single point on a slab in our DFT code, with a search for lower electronic states, 2 runs (70 to 73 atoms): 150 to 168 s each on 16 vCPUs (AMD EPYC).", "optB88-vdW single point on a slab in our DFT code, with a search for lower electronic states, 2 runs (70 to 73 atoms): 65 to 123 s each on 16 vCPUs (Intel Xeon).", "RPBE single point on a slab in our DFT code, with a search for lower electronic states, 2 runs (70 to 73 atoms): 28 to 47 s each on 16 vCPUs (AMD EPYC, Intel Xeon).", "rev-vdW-DF2 force constants of an adsorbate by finite differences in our DFT code (73 atoms): 249 s on 16 vCPUs (AMD EPYC)."]}